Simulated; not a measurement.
{"formula": "La2ZnAl7", "space_group": "P-4m2", "property": "orbital make-up of the electronic states", "method": {"name": "r²SCAN, with Löwdin's projections of the states", "program": "our DFT code", "known_error": "In our tests on 61 crystals, our DFT code and VASP agreed within 0.05 eV on a centre and 1 point on a share nine times in ten, but another choice of orbitals often changes a share by 10 to 60% of itself, and typically moves a centre by 0.1 eV, or by 0.3 for an early metal's d and 0.7 for a metal's p."}, "notes": ["Our DFT code projects the states on free atoms' orbitals, made orthogonal by Löwdin's method, and our own script averages over energy, so counts and shares are approximate.", "A shell's centre is the mean energy of the middle 80% of its filled states, over all its element's atoms, and its marks are the means around their 10% and 90% points. Its count includes its share of the bonds, so a formally empty shell has one too.", "In our tests against measurement (in arXiv:1505.05245 and arXiv:2007.11150), r²SCAN put the d states of Zn and Cd 1.6 to 3.2 eV too high.", "Energies are from the Fermi level, and states are counted down to −12 eV, or −17 for La 5d, Zn 3d and Al 3p. A shell may have gaps between its marks, so its centre is a mean and needn't be a level. Weight in a distant band can pull a mark far out, and the centre too.", "Densities of states are of both spins, and are converged to about 5%, except beside narrow peaks and in dips. Those at the Fermi level are averaged over about 0.1 eV, so beside a steep edge they take in its tail.", "The rest of the states lies in shells that aren't named, such as most elements' outer s, or in no orbital, as between the atoms. Most metals' empty p shells aren't projected on, so their neighbours' counts and shares take in part of that weight.", "The d shell of La is wide enough to take in part of the neighbours' states, so its weight in the filled states and at the Fermi level can be too high.", "The f shell of La is empty in the free atom, so its count is mixed in from other states, and its weight in the filled states and at the Fermi level depends much on the projection."], "structure": {"cell": {"a": 4.359, "c": 11.023}, "sites": [["La", "2g", 0, 0.5, 0.2485], ["Zn", "1a", 0, 0, 0], ["Al", "1b", 0.5, 0.5, 0], ["Al", "1c", 0.5, 0.5, 0.5], ["Al", "1d", 0, 0, 0.5], ["Al", "2g", 0, 0.5, 0.6372], ["Al", "2g", 0, 0.5, 0.8691]], "relaxed_in": "r²SCAN", "starting_structure": "a calculated one from the Alexandria database"}, "values": {"filled_shells": {"La 5d": {"electrons_per_atom": 2.3, "centre_eV": -2.53, "lower_mark_eV": -6.4, "upper_mark_eV": -0.5}, "La 4f": {"electrons_per_atom": 0.2, "centre_eV": -1.46, "lower_mark_eV": -4.4, "upper_mark_eV": -0.1}, "Zn 3d": {"electrons_per_atom": 9.9, "centre_eV": -7.88, "lower_mark_eV": -8.1, "upper_mark_eV": -7.6}, "Al 3p": {"electrons_per_atom": 2.2, "centre_eV": -3.4, "lower_mark_eV": -7.3, "upper_mark_eV": -1.1}}, "states_at_the_fermi_level_per_eV_per_atom": 0.46, "mean_states_per_eV_per_atom_in_ranges_from_the_fermi_level": {"−1.5 to 0 eV": 0.29, "−0.3 to 0 eV": 0.34, "0 to 0.3 eV": 0.52, "0 to 1.5 eV": 0.67}, "shares_at_the_fermi_level_percent": {"Al 3p": 37, "La 5d": 33, "La 4f": 8, "the rest": 21}, "states_at_the_fermi_level_per_eV_per_atom_of_its_element": {"La 5d": 0.77, "La 4f": 0.18, "Zn 3d": 0.016, "Al 3p": 0.24}}, "ground_state": {"method": "r²SCAN", "program": "our DFT code", "energy_above_hull_meV_per_atom": 27, "magnetic_order": "none"}, "notes_on_the_results": {"notes": ["Within 1.5 eV of the Fermi level the density of states, per eV and atom and averaged over about 0.1 eV, is highest (0.96) at the upper end of that range. Within 1.5 eV of the Fermi level it is lowest (0.19) at −0.35 eV.", "The remaining notes are on the crystal's structure and ground state.", "Another structure of this formula, one built by analogy with a form of La₂CuAl₇, in space group P4mm, lies 23 meV per atom below the crystal."]}, "run_times": {"this_property": ["Our DFT code, r²SCAN single point with density of states (10 atoms, 256 k-points, 1,350-point k-mesh for the density of states): 19 s on 16 vCPUs (AMD EPYC)."]}}